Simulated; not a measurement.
{"formula": "CaW2O6", "space_group": "C2/m", "property": "Bader charges", "method": {"name": "r²SCAN+U (U = 3 eV on W), with Bader's analysis of the density", "program": "our DFT code", "known_error": "In our tests on over 100 crystals, our DFT code's and VASP's mean charges of an element differed by 0.01 e in the median, and by about 0.3 e at most, in perchlorates, where our DFT code's match a calculation with all the electrons."}, "notes": ["A Bader charge is not an oxidation state: in a salt it's usually smaller, and in an alloy it also counts how the atoms share the space.", "Our own script averages the atoms' charges, and gives any maximum of the density on a bond between two like atoms of a non-metal or metalloid to those atoms.", "The values leave out spin–orbit coupling.", "The remaining notes are on the crystal's structure and ground state.", "The gap in r²SCAN+U may be too narrow, but a U on Mo or W can also open a gap in a crystal that is really a metal.", "The magnetic orders were compared without spin–orbit coupling, which is strong on W, and can change which is lowest.", "r²SCAN+U can choose the wrong magnetic order, or give one to a crystal that really has none.", "A U can give moments to a compound with one d electron that really has none, as it does the metal SrVO₃, and VO₂, whose ions really pair.", "With a U, an order of the d orbitals can distort a crystal far more than it really does."], "caution": "The crystal's structure or ground state is in some doubt; see the notes after the results.", "structure": {"cell": {"a": 5.1, "b": 9.525, "c": 4.907, "beta": 91.25}, "sites": [["Ca", "2a", 0, 0, 0], ["W", "4h", 0, 0.3407, 0.5], ["O", "4i", 0.3701, 0, 0.7177], ["O", "8j", 0.1894, 0.182, 0.2867]], "relaxed_in": "r²SCAN+U (U = 3 eV on W)", "starting_structure": "a calculated one from the Alexandria database"}, "values": {"mean_charges_e": {"Ca": 1.68, "W": 2.86, "O": -1.23}, "mean_basin_volumes_Å3": {"Ca": 12.5, "W": 10.0, "O": 14.5}}, "ground_state": {"method": "r²SCAN+U", "program": "our DFT code", "energy_above_hull_meV_per_atom": 84, "magnetic_order": "ferromagnetic", "kind_of_order_is_decided_in_this_method": false}, "notes_on_the_results": {"notes": ["The remaining notes are on the crystal's structure and ground state.", "The crystal's relaxation began in space group P-31m with 9 atoms in the primitive cell, and didn't keep that symmetry.", "One compound that might be among its lowest competing phases, W₈O₂₁ (from the Materials Project, space group Pbam, with 116 atoms in its primitive cell), went uncalculated, so the energy above the hull may be too low.", "The magnetic order is undecided, since an order that lay near or below parallel spins in rougher runs has no final run on this structure.", "A U works against bonds between atoms of Mo or W, and favours moments in their place: in our tests with r²SCAN, it removed the pairs of MoO₂'s measured structure, and took the real La₂Mo₂O₇ from 9 to 67 meV per atom above the hull. Here such atoms have moments and lie near enough to bond, so those moments, the structure and any gap may be false, and the crystal may seem more stable than it is."]}, "run_times": {"this_property": ["Our DFT code, r²SCAN+U single point with Bader charges (18 atoms, 180 k-points, spin-polarised): 28 s on 16 vCPUs (AMD EPYC)."]}}